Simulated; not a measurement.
{"material": "amorphous Si₀.₈Zr₀.₂O₂ on Si", "family": "amorphous insulators on silicon, germanium and other cubic channels", "design": {"channel": "Si", "host": "Si", "guest": "Zr", "share": 0.2, "nitrogen": 0}, "what": "one periodic stack of amorphous Si₀.₈Zr₀.₂O₂ and Si(001), with two interfaces", "formula": "Zr8O96Si120", "method": "A stack is periodic, with two abrupt interfaces on Si(001), and has no native oxide, interlayer, hydrogen or fixed charge. The insulator has just enough extra anions to take the electrons of the faces' cut bonds. The insulator was melted and quenched between the faces by the learned potential PET-MAD, with every mass set to 25 u, under restraints that keep the channel whole, its back bonds free of anions, the anions apart and the film unpolarised. Then r²SCAN relaxed it for up to about eight steps at one k-point, with the channel's inner planes held, and lined up the two sides by the potentials at their atoms. The insulator's edges are medians over 6 cells of the glass alone, which PET-MAD quenched and r²SCAN relaxed. They are from PBE0 with 1/ε∞ of exact exchange, in one snapshot of PET-MAD's zero-point and 300 K vibrations. The channel's edges are HSE06's at r²SCAN's lattice, with the valence edge raised as spin–orbit coupling raises r²SCAN's. The code is our DFT code, but for the channel's lattice and spin–orbit shift and the glass's ε∞, which are VASP's.", "check_against_measurements": {"summary": "This method failed its check, against internal photoemission from one group on 12 channels and photoemission from seven groups on silicon. Between channels, a change in the insulator's conduction edge over the channel's valence edge was 0.68 eV off (root mean square), where 0.5 was allowed and predicting no change gives 0.70. A change of insulator was 0.69 eV off for electrons, against 0.64, and 0.87 for holes, against 0.92. Without silica, both were about twice as far off as predicting no change. Against internal photoemission, the conduction edges of insulators other than silica lay 0.5 eV too low on silicon, on average, and 0.5 eV too high on germanium. Barriers for holes were 0.7 eV too high on average, and Al₂O₃'s and HfO₂'s on silicon 0.9 to 2.3 eV too high. Nine of the alloy channels weren't compared, SiGe among them. The channel's gap, which the barrier for electrons subtracts, is unchecked, as are the density, the permittivity and the bonds.", "properties": {}}, "caveats": ["The potential feels no long-range field, and it sets where the ions near the interface end up, and so the interface's dipole. Melting eight pairs again in r²SCAN moved their mean barriers by up to 0.7 eV, and the standard errors leave that out.", "A stack has a gap if r²SCAN gives it over 0.3 eV at its one k-point. The others are averaged in, and the mean is unsound if they are the majority.", "By our own rule, a cell is partly crystallised if its cations' strongest Bragg peak is over half a perfect crystal's. Glassy ones have 0.15 to 0.4 of it, and some lie between.", "The hybrid's gaps of these glasses can miss those of real films by about 2 eV either way. Silica's is 9.9 eV against a measured 8.9 (Afanas'ev and Stesmans, 2000)."], "against_photoemission": "This very pair wasn't compared. In the check's SiO₂ on Si, the insulator's conduction edge over the channel's valence edge is 0.11 eV below the median of 3 series of measurements (whose values span 0.2 eV), and the barrier for holes is 1.13 eV above the median of 5 series of measurements (whose values span 0.5 eV). This design may miss by another amount.", "this_stack": {"electron_barrier_ev": 2.691, "hole_barrier_ev": 5.172, "r2scan_gap_at_one_k_point_ev": 1.132}, "mean_of_all_stacks": {"electron_barrier_ev": 2.382, "hole_barrier_ev": 5.482, "percent_with_a_gap": 80.0}, "partly_crystallised": false, "strongest_bragg_peak_of_the_cations": 0.2, "mean_atom_of_the_channel_faces": {"bonds_to_insulator_anions": 2.0, "bonds_to_insulator_cations": 0.0, "bonds_along_the_face": 0.0, "share_with_under_four_bonds": 0.0}, "largest_force_left_ev_angstrom": 0.133, "quench_ps": 13.8, "structure_from_learned_potential": {"lattice_angstrom": [[10.88, 0.0, 0.0], [0.0, 10.88, 0.0], [0.0, 0.0, 31.697]], "sites_fractional": [["Si", 0.9727, 0.9867, 0.4319], ["Si", 0.2735, 0.2641, 0.4162], ["Si", 0.0038, 0.5141, 0.4317], ["Si", 0.2185, 0.716, 0.4344], ["Si", 0.5283, 0.0183, 0.4303], ["Si", 0.7295, 0.2314, 0.4331], ["Si", 0.4762, 0.4761, 0.4284], ["Si", 0.7739, 0.7728, 0.4328], ["Si", 0.1142, 0.3754, 0.3857], ["Si", 0.3877, 0.1163, 0.3824], ["Si", 0.1235, 0.8747, 0.3922], ["Si", 0.3713, 0.6279, 0.3892], ["Si", 0.6285, 0.3753, 0.3884], ["Si", 0.869, 0.1253, 0.3877], ["Si", 0.6311, 0.8749, 0.3877], ["Si", 0.8733, 0.6285, 0.3878], ["Si", 0.995, 0.2473, 0.3437], ["Si", 0.2485, 0.9943, 0.3449], ["Si", 0.0016, 0.7521, 0.345], ["Si", 0.2477, 0.5014, 0.3441], ["Si", 0.5059, 0.2524, 0.3424], ["Si", 0.7496, 0.9995, 0.3432], ["Si", 0.4996, 0.7511, 0.3457], ["Si", 0.7505, 0.5014, 0.3448], ["Si", 0.125, 0.125, 0.3003], ["Si", 0.375, 0.375, 0.3003], ["Si", 0.125, 0.625, 0.3003], ["Si", 0.375, 0.875, 0.3003], ["Si", 0.625, 0.125, 0.3003], ["Si", 0.875, 0.375, 0.3003], ["Si", 0.625, 0.625, 0.3003], ["Si", 0.875, 0.875, 0.3003], ["Si", 0.0, 0.0, 0.2574], ["Si", 0.25, 0.25, 0.2574], ["Si", 0.0, 0.5, 0.2574], ["Si", 0.25, 0.75, 0.2574], ["Si", 0.5, 0.0, 0.2574], ["Si", 0.75, 0.25, 0.2574], ["Si", 0.5, 0.5, 0.2574], ["Si", 0.75, 0.75, 0.2574], ["Si", 0.125, 0.375, 0.2145], ["Si", 0.375, 0.125, 0.2145], ["Si", 0.125, 0.875, 0.2145], ["Si", 0.375, 0.625, 0.2145], ["Si", 0.625, 0.375, 0.2145], ["Si", 0.875, 0.125, 0.2145], ["Si", 0.625, 0.875, 0.2145], ["Si", 0.875, 0.625, 0.2145], ["Si", 0.0, 0.25, 0.1716], ["Si", 0.25, 0.0, 0.1716], ["Si", 0.0, 0.75, 0.1716], ["Si", 0.25, 0.5, 0.1716], ["Si", 0.5, 0.25, 0.1716], ["Si", 0.75, 0.0, 0.1716], ["Si", 0.5, 0.75, 0.1716], ["Si", 0.75, 0.5, 0.1716], ["Si", 0.125, 0.125, 0.1287], ["Si", 0.375, 0.375, 0.1287], ["Si", 0.125, 0.625, 0.1287], ["Si", 0.375, 0.875, 0.1287], ["Si", 0.625, 0.125, 0.1287], ["Si", 0.875, 0.375, 0.1287], ["Si", 0.625, 0.625, 0.1287], ["Si", 0.875, 0.875, 0.1287], ["Si", 0.9978, 0.0025, 0.0859], ["Si", 0.2492, 0.2525, 0.0855], ["Si", 0.9936, 0.5073, 0.0847], ["Si", 0.2424, 0.7583, 0.0876], ["Si", 0.5002, 0.0015, 0.0839], ["Si", 0.7512, 0.2487, 0.0886], ["Si", 0.4962, 0.5048, 0.0866], ["Si", 0.7458, 0.7529, 0.0827], ["Si", 0.1218, 0.3783, 0.0444], ["Si", 0.3771, 0.1347, 0.0416], ["Si", 0.1279, 0.8888, 0.0424], ["Si", 0.366, 0.6332, 0.0469], ["Si", 0.6315, 0.38, 0.0489], ["Si", 0.8697, 0.1239, 0.0442], ["Si", 0.6201, 0.8747, 0.0374], ["Si", 0.8727, 0.6363, 0.0374], ["Si", 0.9826, 0.2634, 0.0041], ["Si", 0.2751, 0.9913, 0.9988], ["Si", 0.0216, 0.7551, 0.9978], ["Si", 0.2171, 0.5354, 0.0057], ["Si", 0.5249, 0.2506, 0.0039], ["Si", 0.7239, 0.0322, 0.9983], ["Si", 0.4623, 0.7655, 0.9995], ["Si", 0.7746, 0.4685, 0.0028], ["O", 0.3505, 0.4362, 0.8021], ["Si", 0.7331, 0.1284, 0.6034], ["O", 0.6479, 0.1328, 0.7191], ["O", 0.6287, 0.6437, 0.5521], ["O", 0.0853, 0.2698, 0.6071], ["O", 0.8508, 0.7193, 0.547], ["Si", 0.7413, 0.4879, 0.665], ["Si", 0.2245, 0.2987, 0.6217], ["O", 0.7191, 0.3499, 0.6825], ["O", 0.4763, 0.6118, 0.8414], ["O", 0.72, 0.5702, 0.7092], ["O", 0.0569, 0.832, 0.5933], ["O", 0.7677, 0.4541, 0.5414], ["O", 0.5032, 0.4939, 0.4788], ["Si", 0.9009, 0.1773, 0.8077], ["O", 0.814, 0.4912, 0.8712], ["Si", 0.7132, 0.743, 0.5266], ["O", 0.0168, 0.5358, 0.8313], ["O", 0.8182, 0.1156, 0.8442], ["O", 0.4453, 0.7933, 0.8908], ["O", 0.0135, 0.0671, 0.4733], ["Si", 0.6164, 0.3839, 0.9302], ["Si", 0.0752, 0.0707, 0.5196], ["O", 0.6614, 0.8763, 0.5337], ["O", 0.229, 0.2889, 0.9219], ["O", 0.8955, 0.4717, 0.7598], ["O", 0.0806, 0.6527, 0.6545], ["O", 0.5942, 0.4823, 0.7932], ["O", 0.4829, 0.293, 0.6902], ["O", 0.2358, 0.2708, 0.6722], ["O", 0.8312, 0.9831, 0.6997], ["O", 0.0326, 0.1103, 0.8066], ["O", 0.3847, 0.8648, 0.7359], ["O", 0.5631, 0.4839, 0.8961], ["Si", 0.9877, 0.8038, 0.902], ["O", 0.2139, 0.9825, 0.8278], ["Si", 0.4546, 0.538, 0.7968], ["O", 0.8462, 0.1638, 0.7607], ["O", 0.2225, 0.9996, 0.6045], ["O", 0.7475, 0.9526, 0.7756], ["Si", 0.4279, 0.4642, 0.5223], ["O", 0.113, 0.6113, 0.4434], ["Si", 0.2568, 0.6861, 0.5296], ["O", 0.0326, 0.1995, 0.9608], ["O", 0.9759, 0.0939, 0.5569], ["O", 0.1382, 0.9382, 0.5263], ["O", 0.2656, 0.742, 0.4823], ["O", 0.3703, 0.3717, 0.4285], ["Si", 0.6506, 0.505, 0.5685], ["O", 0.8764, 0.8778, 0.4468], ["O", 0.9579, 0.3245, 0.5388], ["O", 0.7838, 0.2893, 0.4772], ["O", 0.2357, 0.2315, 0.8269], ["O", 0.9485, 0.6609, 0.9002], ["Si", 0.342, 0.3227, 0.703], ["O", 0.2276, 0.0604, 0.9559], ["O", 0.395, 0.0261, 0.6598], ["Si", 0.1497, 0.1656, 0.9313], ["Si", 0.54, 0.8505, 0.8572], ["Si", 0.2549, 0.3301, 0.7889], ["O", 0.4247, 0.6493, 0.7647], ["O", 0.0101, 0.8381, 0.8046], ["Si", 0.9933, 0.4309, 0.7957], ["O", 0.3681, 0.8786, 0.9858], ["O", 0.2824, 0.7915, 0.5648], ["Zr", 0.5499, 0.0259, 0.5295], ["Si", 0.1987, 0.4343, 0.9163], ["O", 0.9283, 0.6803, 0.7232], ["Si", 0.7759, 0.9044, 0.6599], ["Si", 0.1457, 0.8485, 0.827], ["Zr", 0.9892, 0.6766, 0.5805], ["O", 0.3142, 0.2628, 0.7487], ["O", 0.6684, 0.7626, 0.8518], ["Si", 0.3566, 0.0642, 0.6119], ["O", 0.7825, 0.6644, 0.79], ["Zr", 0.6712, 0.5701, 0.8418], ["O", 0.8477, 0.2261, 0.6078], ["Si", 0.619, 0.2368, 0.6827], ["Zr", 0.4554, 0.8666, 0.6789], ["Zr", 0.7225, 0.0891, 0.8961], ["Zr", 0.4195, 0.6152, 0.904], ["Si", 0.1782, 0.8946, 0.5731], ["O", 0.5046, 0.3335, 0.9609], ["O", 0.2648, 0.4909, 0.9594], ["O", 0.487, 0.9505, 0.4724], ["O", 0.3717, 0.719, 0.6552], ["O", 0.6754, 0.2621, 0.9091], ["O", 0.6284, 0.1729, 0.6371], ["O", 0.1237, 0.3909, 0.7762], ["O", 0.88, 0.5431, 0.6522], ["O", 0.3219, 0.4728, 0.7028], ["O", 0.178, 0.1721, 0.5321], ["O", 0.8835, 0.3699, 0.9924], ["Si", 0.8571, 0.3848, 0.5075], ["O", 0.4245, 0.1569, 0.5143], ["O", 0.2376, 0.2016, 0.4604], ["O", 0.1205, 0.6304, 0.5423], ["O", 0.4564, 0.9995, 0.5822], ["O", 0.8821, 0.8832, 0.8777], ["O", 0.3317, 0.21, 0.6027], ["O", 0.2525, 0.4461, 0.6158], ["O", 0.7773, 0.9912, 0.6188], ["O", 0.2483, 0.767, 0.8024], ["O", 0.8693, 0.7843, 0.6507], ["O", 0.6293, 0.1253, 0.4474], ["Zr", 0.8307, 0.8425, 0.816], ["O", 0.7227, 0.7095, 0.4761], ["O", 0.1193, 0.8154, 0.877], ["Si", 0.7654, 0.0566, 0.7384], ["O", 0.1173, 0.6406, 0.9916], ["Si", 0.9694, 0.2297, 0.5784], ["O", 0.2728, 0.5181, 0.8835], ["O", 0.6385, 0.8584, 0.6724], ["O", 0.7755, 0.0127, 0.9508], ["O", 0.5288, 0.4256, 0.5578], ["O", 0.0499, 0.4462, 0.9087], ["Si", 0.8234, 0.595, 0.7461], ["Si", 0.3816, 0.7884, 0.7792], ["Si", 0.2977, 0.2228, 0.5069], ["O", 0.5931, 0.9825, 0.8731], ["O", 0.3168, 0.3676, 0.5176], ["O", 0.681, 0.1307, 0.5565], ["O", 0.7051, 0.4744, 0.9576], ["O", 0.9999, 0.8283, 0.9529], ["O", 0.6693, 0.5046, 0.6203], ["O", 0.6162, 0.1366, 0.991], ["O", 0.4828, 0.6687, 0.9616], ["Si", 0.9574, 0.528, 0.8787], ["O", 0.9336, 0.4743, 0.4756], ["O", 0.1048, 0.1154, 0.886], ["Zr", 0.2601, 0.5803, 0.6578], ["Si", 0.1504, 0.1129, 0.8371], ["Si", 0.9416, 0.6696, 0.6728], ["O", 0.9271, 0.3184, 0.8199], ["O", 0.3628, 0.5885, 0.5377], ["O", 0.4768, 0.8577, 0.811]]}, "structure_after_r2scan": {"lattice_angstrom": [[10.88, 0.0, 0.0], [0.0, 10.88, 0.0], [0.0, 0.0, 31.697]], "sites_fractional": [["Si", 0.975, 0.9809, 0.4299], ["Si", 0.2723, 0.2655, 0.4146], ["Si", 0.0059, 0.5113, 0.4306], ["Si", 0.2216, 0.7115, 0.4338], ["Si", 0.527, 0.0169, 0.427], ["Si", 0.73, 0.2269, 0.432], ["Si", 0.4772, 0.474, 0.427], ["Si", 0.7741, 0.7704, 0.4304], ["Si", 0.1139, 0.375, 0.3846], ["Si", 0.3859, 0.1175, 0.3814], ["Si", 0.1265, 0.871, 0.3919], ["Si", 0.3734, 0.6268, 0.3886], ["Si", 0.63, 0.373, 0.3882], ["Si", 0.8716, 0.1232, 0.3874], ["Si", 0.6311, 0.8733, 0.3863], ["Si", 0.8744, 0.6257, 0.3873], ["Si", 0.9949, 0.2467, 0.343], ["Si", 0.2482, 0.9937, 0.3442], ["Si", 0.0022, 0.7509, 0.3445], ["Si", 0.2482, 0.5014, 0.3436], ["Si", 0.5058, 0.2525, 0.3419], ["Si", 0.7503, 0.9996, 0.3426], ["Si", 0.4995, 0.7504, 0.3446], ["Si", 0.7507, 0.5001, 0.3442], ["Si", 0.125, 0.125, 0.3003], ["Si", 0.375, 0.375, 0.3003], ["Si", 0.125, 0.625, 0.3003], ["Si", 0.375, 0.875, 0.3003], ["Si", 0.625, 0.125, 0.3003], ["Si", 0.875, 0.375, 0.3003], ["Si", 0.625, 0.625, 0.3003], ["Si", 0.875, 0.875, 0.3003], ["Si", 0.0, 0.0, 0.2574], ["Si", 0.25, 0.25, 0.2574], ["Si", 0.0, 0.5, 0.2574], ["Si", 0.25, 0.75, 0.2574], ["Si", 0.5, 0.0, 0.2574], ["Si", 0.75, 0.25, 0.2574], ["Si", 0.5, 0.5, 0.2574], ["Si", 0.75, 0.75, 0.2574], ["Si", 0.125, 0.375, 0.2145], ["Si", 0.375, 0.125, 0.2145], ["Si", 0.125, 0.875, 0.2145], ["Si", 0.375, 0.625, 0.2145], ["Si", 0.625, 0.375, 0.2145], ["Si", 0.875, 0.125, 0.2145], ["Si", 0.625, 0.875, 0.2145], ["Si", 0.875, 0.625, 0.2145], ["Si", 0.0, 0.25, 0.1716], ["Si", 0.25, 0.0, 0.1716], ["Si", 0.0, 0.75, 0.1716], ["Si", 0.25, 0.5, 0.1716], ["Si", 0.5, 0.25, 0.1716], ["Si", 0.75, 0.0, 0.1716], ["Si", 0.5, 0.75, 0.1716], ["Si", 0.75, 0.5, 0.1716], ["Si", 0.125, 0.125, 0.1287], ["Si", 0.375, 0.375, 0.1287], ["Si", 0.125, 0.625, 0.1287], ["Si", 0.375, 0.875, 0.1287], ["Si", 0.625, 0.125, 0.1287], ["Si", 0.875, 0.375, 0.1287], ["Si", 0.625, 0.625, 0.1287], ["Si", 0.875, 0.875, 0.1287], ["Si", 0.0011, 0.9989, 0.0856], ["Si", 0.2524, 0.2492, 0.0852], ["Si", 0.9969, 0.5028, 0.0842], ["Si", 0.2439, 0.756, 0.087], ["Si", 0.502, 0.9992, 0.0838], ["Si", 0.752, 0.2471, 0.0881], ["Si", 0.4989, 0.5019, 0.0864], ["Si", 0.7476, 0.7495, 0.0828], ["Si", 0.1273, 0.3739, 0.0431], ["Si", 0.3783, 0.1294, 0.0404], ["Si", 0.127, 0.8829, 0.0403], ["Si", 0.3692, 0.6303, 0.0465], ["Si", 0.63, 0.3752, 0.047], ["Si", 0.8717, 0.1196, 0.0445], ["Si", 0.6218, 0.8702, 0.0375], ["Si", 0.8712, 0.6272, 0.0373], ["Si", 0.9854, 0.257, 0.0046], ["Si", 0.278, 0.9843, 0.9976], ["Si", 0.0198, 0.7408, 0.9981], ["Si", 0.2234, 0.5323, 0.0049], ["Si", 0.5287, 0.2407, 0.002], ["Si", 0.7282, 0.0245, 0.9989], ["Si", 0.4655, 0.7606, 0.9989], ["Si", 0.7765, 0.4582, 0.0012], ["O", 0.3509, 0.4241, 0.7998], ["Si", 0.7371, 0.108, 0.5997], ["O", 0.6571, 0.1081, 0.7147], ["O", 0.638, 0.639, 0.5517], ["O", 0.0899, 0.2554, 0.6052], ["O", 0.8563, 0.722, 0.5416], ["Si", 0.7427, 0.4695, 0.6647], ["Si", 0.2288, 0.2822, 0.6205], ["O", 0.7176, 0.3307, 0.6803], ["O", 0.4824, 0.5963, 0.8413], ["O", 0.7217, 0.5533, 0.7084], ["O", 0.0582, 0.8307, 0.5919], ["O", 0.7762, 0.45, 0.5409], ["O", 0.5044, 0.4913, 0.4776], ["Si", 0.9076, 0.1508, 0.8008], ["O", 0.8189, 0.4669, 0.8681], ["Si", 0.7155, 0.7385, 0.5234], ["O", 0.0231, 0.5057, 0.8286], ["O", 0.8233, 0.0766, 0.8342], ["O", 0.4518, 0.7743, 0.8906], ["O", 0.022, 0.0587, 0.4712], ["Si", 0.6295, 0.3605, 0.9268], ["Si", 0.085, 0.0608, 0.5172], ["O", 0.6589, 0.8707, 0.5291], ["O", 0.2201, 0.2899, 0.9229], ["O", 0.9084, 0.4634, 0.7547], ["O", 0.08, 0.6348, 0.6497], ["O", 0.596, 0.4703, 0.7912], ["O", 0.4853, 0.2664, 0.6876], ["O", 0.2387, 0.2513, 0.6708], ["O", 0.8351, 0.952, 0.6929], ["O", 0.0476, 0.1057, 0.8042], ["O", 0.3881, 0.851, 0.7353], ["O", 0.5735, 0.462, 0.8931], ["Si", 0.9793, 0.7956, 0.9002], ["O", 0.2177, 0.9715, 0.8307], ["Si", 0.4566, 0.5251, 0.7968], ["O", 0.8663, 0.125, 0.7527], ["O", 0.2267, 0.9918, 0.604], ["O", 0.747, 0.923, 0.7687], ["Si", 0.4324, 0.4598, 0.5215], ["O", 0.1144, 0.6085, 0.443], ["Si", 0.2619, 0.6794, 0.5293], ["O", 0.03, 0.189, 0.9608], ["O", 0.9845, 0.0801, 0.5543], ["O", 0.1489, 0.929, 0.5244], ["O", 0.2723, 0.7339, 0.4818], ["O", 0.3688, 0.3724, 0.4276], ["Si", 0.6574, 0.4995, 0.5676], ["O", 0.8752, 0.8757, 0.4454], ["O", 0.9586, 0.3102, 0.5377], ["O", 0.783, 0.285, 0.4763], ["O", 0.2491, 0.2179, 0.827], ["O", 0.9263, 0.6641, 0.8832], ["Si", 0.3465, 0.3026, 0.7014], ["O", 0.2313, 0.0564, 0.9545], ["O", 0.4082, 0.0059, 0.6555], ["Si", 0.1489, 0.1615, 0.9318], ["Si", 0.5446, 0.8326, 0.8569], ["Si", 0.2605, 0.313, 0.7877], ["O", 0.4224, 0.6372, 0.7653], ["O", 0.0089, 0.8349, 0.8058], ["Si", 0.9937, 0.407, 0.7917], ["O", 0.3713, 0.8725, 0.9831], ["O", 0.2858, 0.7831, 0.5654], ["Zr", 0.5519, 0.0229, 0.5237], ["Si", 0.2005, 0.4362, 0.9159], ["O", 0.9264, 0.6732, 0.7185], ["Si", 0.7759, 0.8769, 0.6532], ["Si", 0.1457, 0.84, 0.8282], ["Zr", 0.989, 0.6769, 0.5776], ["O", 0.3214, 0.2457, 0.7476], ["O", 0.6726, 0.7466, 0.8499], ["Si", 0.3637, 0.0515, 0.6089], ["O", 0.7896, 0.6511, 0.7884], ["Zr", 0.6776, 0.5535, 0.8399], ["O", 0.8538, 0.2022, 0.6067], ["Si", 0.6224, 0.2138, 0.6796], ["Zr", 0.4588, 0.8468, 0.6778], ["Zr", 0.744, 0.0614, 0.8935], ["Zr", 0.43, 0.5956, 0.9055], ["Si", 0.1826, 0.8877, 0.5721], ["O", 0.5134, 0.3143, 0.9564], ["O", 0.2752, 0.4951, 0.9572], ["O", 0.4815, 0.9471, 0.4685], ["O", 0.3727, 0.7014, 0.6541], ["O", 0.6926, 0.2381, 0.906], ["O", 0.6328, 0.1521, 0.6337], ["O", 0.1252, 0.3624, 0.7738], ["O", 0.8847, 0.5139, 0.6535], ["O", 0.3276, 0.453, 0.7004], ["O", 0.1878, 0.1613, 0.5309], ["O", 0.8904, 0.3651, 0.9913], ["Si", 0.8614, 0.3765, 0.5065], ["O", 0.4321, 0.1605, 0.5088], ["O", 0.2341, 0.2061, 0.4592], ["O", 0.1244, 0.626, 0.5413], ["O", 0.4552, 0.9922, 0.5753], ["O", 0.879, 0.8913, 0.8799], ["O", 0.3398, 0.1984, 0.6016], ["O", 0.257, 0.4296, 0.6148], ["O", 0.7757, 0.9666, 0.6129], ["O", 0.246, 0.7597, 0.8018], ["O", 0.8662, 0.7538, 0.6424], ["O", 0.6299, 0.1198, 0.4462], ["Zr", 0.8286, 0.8374, 0.8161], ["O", 0.7216, 0.7031, 0.473], ["O", 0.1152, 0.8058, 0.8778], ["Si", 0.7731, 0.0259, 0.7321], ["O", 0.1208, 0.6327, 0.9894], ["Si", 0.9736, 0.2138, 0.5767], ["O", 0.2816, 0.5057, 0.8812], ["O", 0.6398, 0.8308, 0.667], ["O", 0.7792, 0.9992, 0.9512], ["O", 0.5362, 0.4204, 0.556], ["O", 0.0528, 0.4645, 0.9095], ["Si", 0.8284, 0.5847, 0.744], ["Si", 0.3816, 0.7769, 0.7794], ["Si", 0.3013, 0.2216, 0.5047], ["O", 0.6059, 0.9631, 0.8717], ["O", 0.3191, 0.365, 0.5176], ["O", 0.6873, 0.1198, 0.5528], ["O", 0.7133, 0.4555, 0.9545], ["O", 0.9869, 0.7973, 0.951], ["O", 0.6738, 0.4952, 0.6196], ["O", 0.6221, 0.1284, 0.9903], ["O", 0.4935, 0.6624, 0.9614], ["Si", 0.9568, 0.52, 0.8743], ["O", 0.9393, 0.4653, 0.4747], ["O", 0.1048, 0.1142, 0.8856], ["Zr", 0.2612, 0.5624, 0.6565], ["Si", 0.1576, 0.1046, 0.8377], ["Si", 0.9417, 0.647, 0.6689], ["O", 0.9121, 0.296, 0.8109], ["O", 0.3687, 0.5833, 0.5386], ["O", 0.4779, 0.844, 0.8112]]}, "definitions": "The barrier for holes is the channel's valence edge less the insulator's, and that for electrons is the insulator's conduction edge less the channel's. By our own rule, the glass's valence edge passes over one filled level for every 20 anions, which in oxides usually puts it 0.2 to 0.7 eV under the highest, and with nitrogen can put it further. Its conduction edge passes over up to as many empty levels that are spread over fewer than ten atoms.", "run_times": ["r²SCAN and HSE06 on the channel's crystal in our DFT code (8 atoms): 26 s on 16 vCPUs (Intel Xeon).", "melt, quench and vibrations of the glass with PET-MAD, 6 runs (105 atoms): 2,096 to 2,919 s each on 4 vCPUs (AMD EPYC).", "r²SCAN relaxation of the glass in our DFT code, 6 runs (105 atoms): 147 to 298 s each on 16 vCPUs (AMD EPYC, Intel Xeon).", "levels of the glass in our DFT code, once with HSE06 and twice with dielectric-dependent PBE0, 6 runs (105 atoms): 172 to 448 s each on 16 vCPUs (AMD EPYC, Intel Xeon).", "melt and quench of the insulator on the channel with PET-MAD, 10 runs (224 atoms): 577 to 1,143 s each on 16 vCPUs (AMD EPYC, Intel Xeon).", "r²SCAN relaxation of the stack in our DFT code, 10 runs (224 atoms): 92 to 252 s each on 16 vCPUs (AMD EPYC, Intel Xeon)."]}